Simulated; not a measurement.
{"formula": "V2Te2O9", "space_group": "P2_1/c", "property": "relaxed structure and formation energy", "method": {"name": "r²SCAN", "program": "dft", "known_error": "On oxides and halides in our tests, it missed measured formation enthalpies by 0.07 eV per atom and volumes by 1% on average. Its competing phases and elements may have used one too. Put on one zero, their energies agreed within 0.13 meV per atom in nine of ten, but about one magnetic run in fifty ended in another state."}, "notes": ["The values with spin–orbit coupling rest on a further run, with no atom moved. All the others leave it out.", "The hull is built from a list of measured and predicted phases of these elements, in the same method. Most of those were relaxed by a learned potential and then loosely by DFT, which in a few left the potential's cell as it was.", "In our tests the cohesive energies of 22 transition metals missed by 0.4 eV per atom on average, and a compound carries its elements' errors in proportion.", "A label such as V1 counts that element's sites, in the structure's order.", "The formation energy is relative to bcc V, trigonal Te and O₂ molecules.", "In our tests on thirteen oxides of pentavalent V, the gap in r²SCAN was from 13% narrower than the measured one to 30% wider, and more often wider."], "structure": {"cell": {"a": 7.23, "b": 9.583, "c": 10.112, "beta": 93.96}, "sites": [["V", "4e", -0.0012, 0.249, 0.0397], ["V", "4e", 0.2915, 0.537, 0.2645], ["Te", "4e", 0.1377, 0.0205, 0.2881], ["Te", "4e", 0.4565, 0.2207, 0.5623], ["O", "4e", 0.0727, 0.6378, 0.57], ["O", "4e", 0.0611, 0.6394, 0.3058], ["O", "4e", 0.0951, 0.0601, 0.6739], ["O", "4e", 0.1695, 0.1512, 0.4292], ["O", "4e", 0.1906, 0.6417, 0.9498], ["O", "4e", 0.2435, 0.1963, 0.125], ["O", "4e", 0.3472, 0.0422, 0.8983], ["O", "4e", 0.4081, 0.7024, 0.2802], ["O", "4e", 0.4452, 0.0418, 0.6433]], "relaxed_in": "r²SCAN", "before_relaxation": {"source": "a measured one from the Crystallography Open Database", "space_group": "P2_1/c", "cell": {"a": 7.247, "b": 9.49, "c": 10.073, "beta": 94.45}, "sites": [["V", "4e", 0.0012, 0.2499, 0.0376], ["V", "4e", 0.2882, 0.5423, 0.2581], ["Te", "4e", 0.1382, 0.0244, 0.2857], ["Te", "4e", 0.457, 0.2206, 0.5643], ["O", "4e", 0.0587, 0.6301, 0.5691], ["O", "4e", 0.0585, 0.6429, 0.3032], ["O", "4e", 0.09, 0.0591, 0.6686], ["O", "4e", 0.1784, 0.1537, 0.4283], ["O", "4e", 0.1942, 0.6474, 0.9628], ["O", "4e", 0.2494, 0.1947, 0.129], ["O", "4e", 0.3465, 0.0352, 0.8942], ["O", "4e", 0.4018, 0.7093, 0.2746], ["O", "4e", 0.446, 0.0389, 0.6398]]}}, "values": {"formation_energy_eV_per_atom": -1.825, "energy_above_hull_meV_per_atom": 0, "cohesive_energy_eV_per_atom": 4.86, "band_gap_eV": 2.19, "gap_is_direct": false, "least_direct_gap_eV": 2.23, "density_g_per_cm3": 4.76, "volume_Å3_per_atom": 13.44, "magnetic_order": "none", "formation_energy_with_spin_orbit_eV_per_atom": -1.816, "band_gap_with_spin_orbit_eV": 2.19, "least_direct_gap_with_spin_orbit_eV": 2.23, "dimensions_of_bonding": 3, "is_polar": false, "nearest_neighbours_Å": {"V–O": 1.58, "Te–O": 1.88}, "neighbours": {"V1": "6 O (2 at 1.60 to 1.73, 3 at 1.96 to 1.98 and 1 at 2.35 Å, the nearest two 103° apart) [VO₆ octahedron, uneven bonds, angles 72 to 112°]", "V2": "5 O (1 at 1.58 and 4 at 1.80 to 2.00 Å) [VO₅ square pyramid]", "Te1": "4 O (3 at 1.90 to 2.02 and 1 at 2.27 Å)", "Te2": "4 O (3 at 1.88 to 1.95 and 1 at 2.49 Å) [TeO₃ trigonal pyramid]", "O1 and O7": "1 V at 1.58 to 1.60 Å", "O2": "2 V at 1.96 and 2.00 Å and 1 Te at 2.02 Å", "O3": "2 V at 1.88 and 2.35 Å and 1 Te at 1.91 Å", "O4": "2 Te at 1.90 and 2.49 Å and 1 V at 1.97 Å", "O5": "1 V at 1.73 Å and 1 Te at 2.27 Å (V–O–Te 111°)", "O6, O8 and O9": "1 Te at 1.88 to 1.95 Å and 1 V at 1.80 to 1.98 Å (Te–O–V 118 to 134°)"}, "shortest_distances_of_other_pairs_Å": {"V–V": 3.61}, "lowest_mixture_of_other_formulas": [{"formula": "V2O5", "space_group": "P4/n", "share_of_atoms": 0.538, "formation_energy_eV_per_atom": -2.478, "structure_is_from": "our own calculations"}, {"formula": "TeO2", "space_group": "P4_32_12", "share_of_atoms": 0.462, "formation_energy_eV_per_atom": -1.056, "structure_is_from": "the Materials Project"}], "energy_above_that_mixture_meV_per_atom": -4}, "measured": ["Measured at an unlisted temperature: a = 7.247 Å, b = 9.490 Å, c = 10.073 Å and β = 94.45° (Xiao et al., Journal of Solid State Chemistry 176, 159, 2003; COD 1532828). The relaxed volume is 1.2% larger. In the measured cell, the relaxed fractional coordinates put every atom within 0.15 Å of its measured place.", "Measured on Te2V2O9 (Fdd2): band gap 2.0 eV (single crystal, absorption edge).", "Measured on V2Te2O9 (Fdd2): optical gap 2.0 eV (roughly, from the cutoff near 620 nm, at an unstated temperature, by optical transmission, on a single crystal).", "Measured: volume 13.28 Å³/atom (diffraction)."], "notes_on_the_results": {"notes": ["DFT reaches this structure both by itself and after a learned potential has taken the relaxation's first steps. No distortion of lower symmetry was looked for, except any that an order of spins or orbitals brings, so the crystal may be unstable against one.", "Through its 6 O, V1 shares edges with 2 Te, and corners with 2 V (V–O–V 132 to 148°) and 2 Te. Through its 5 O, V2 shares an edge with 1 Te, and corners with 2 V (V–O–V 132 to 148°) and 2 Te. Through its 4 O, Te1 shares edges with 2 V, and corners with 2 V and 1 Te (Te–O–Te 130°). Through its 4 O, Te2 shares an edge with 1 V, and corners with 2 V and 1 Te (Te–O–Te 130°).", "The V₂O₅ in the mixture lies 12 meV per atom below a measured form, which is in space group Pmmn (COD 2020756).", "Another structure of this formula, a measured one (COD 1525851) in space group Fdd2, lies 2 meV per atom above the crystal, which counts as a tie, and has nearly the same volume.", "The relaxed crystal is itself among the listed phases, one from the Materials Project, and the Materials Project or the COD lists a sample in its space group.", "No moments survive from a start with parallel spins.", "The band gap is indirect, from a point near k = (0.5, 0.44, 0) to the zone-boundary point k = (0.5, 0, 0). At their nearest, the two edges' k-points lie 0.29 Å⁻¹ apart. The least direct gap lies at a point near k = (0.5, 0.39, 0). Here k is in the reciprocal axes of the conventional cell."]}, "run_times": {"relaxation_and_ground_state": ["The learned potential PET-OMat, first guess at the structure, which DFT may not use (52 atoms): 21 s on 4 vCPUs (AMD EPYC).", "r²SCAN single point, 3 runs (52 atoms): from 17 s (54 k-points) to 26 s (16 k-points, spin-polarised) on 16 vCPUs (AMD EPYC), summing to 63 s.", "r²SCAN single point (52 atoms, 12 k-points): 28 s on 4 vCPUs (AMD EPYC).", "r²SCAN relaxation, 2 runs (52 atoms): 24 s (12 k-points, 8 steps) and 50 s (16 k-points, 10 steps) on 16 vCPUs (AMD EPYC).", "r²SCAN single point with band energies, 3 runs (52 atoms, 16 k-points): from 17 s (bands at 9 k-points) to 43 s (bands at 61 k-points) on 16 vCPUs (AMD EPYC), summing to 84 s.", "r²SCAN+SOC single point with band energies (52 atoms, 12 k-points, bands at 15 k-points): 65 s on 16 vCPUs (AMD EPYC).", "Together these used 80 vCPU-minutes."]}}